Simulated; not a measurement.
{"series": "cyclo[C(CH3)CH2CH2CH2CH2]*, on the clean faces of conductors", "what_changes": "the face", "about": "These values are gathered from the members' own records, and the series may have further members that aren't given here. A pair of members is compared in the methods that have both. The methods disagree on it if two put it in opposite orders, each by more than any stated margin, and it's otherwise too close to tell if one is within that margin. Signs are counted likewise. A percentage is null where the mean size is within the margin. Agreement between methods doesn't show that they're right.", "quantities": [{"quantity": "the energy of 6 CH4(g) → cyclo[C(CH3)CH2CH2CH2CH2]* + 6.5 H2(g), in eV", "methods_and_checks": ["Plane-wave PAW DFT. rev-vdW-DF2 made the structures and vibrations, from starts that learned potentials proposed, and r²SCAN+rVV10, optB88-vdW and RPBE are single points on those structures. optB88-vdW is close kin to rev-vdW-DF2, so their agreement shows little, and RPBE has no dispersion, so it binds large fragments too weakly. A star marks what is adsorbed. Each fragment is alone in its cell on a clean face, where a film that grows is crowded and rough. Energies are electronic, with no zero-point energy unless they say so. Against 9 binding energies of H, O and small molecules on Ru, Rh and Ir, derived from measurements, the mean absolute error was 0.33 eV (29% of the mean size) in rev-vdW-DF2, 0.49 (43%) in r²SCAN+rVV10, 0.33 (29%) in optB88-vdW and 0.29 (25%) in RPBE. In rev-vdW-DF2, all of them were too strong. RPBE's error is mostly that of NH₃ and two alkanes, which it binds too weakly or not at all. In rev-vdW-DF2, 7 differences between them of over 0.2 eV (0.61 on average) were 25% off, and 100% had the right sign. So rev-vdW-DF2 missed our pass mark (0.2 eV and 25%, with differences under 50% off and 85% right in sign). Trends between faces are barely tested. No measured case had a halogen, a precursor or a large ligand, or was on Mo or a compound."], "members": [{"member": "Al₃Sc(111)", "rev-vdW-DF2": 4.27, "r²SCAN+rVV10": 4.9, "optB88-vdW": 4.24, "RPBE": 6.22}, {"member": "D0₂₃-ZrAl₃(110)", "rev-vdW-DF2": 4.02, "r²SCAN+rVV10": 4.68, "optB88-vdW": 3.95, "RPBE": 5.77}, {"member": "HfN(100)", "rev-vdW-DF2": 3.63, "r²SCAN+rVV10": 3.91, "optB88-vdW": 3.45, "RPBE": 5.59}, {"member": "HfSi(210)", "rev-vdW-DF2": 4.09, "r²SCAN+rVV10": 4.66, "optB88-vdW": 4.06, "RPBE": 6.14}, {"member": "Ir(100)", "rev-vdW-DF2": 3.55, "r²SCAN+rVV10": 3.88, "optB88-vdW": 3.55, "RPBE": 5.79}, {"member": "Ir(111)", "rev-vdW-DF2": 3.74, "r²SCAN+rVV10": 4.06, "optB88-vdW": 3.73, "RPBE": 6.15}, {"member": "Ir(211)", "rev-vdW-DF2": 3.22, "r²SCAN+rVV10": 3.49, "optB88-vdW": 3.24, "RPBE": 5.39}, {"member": "Pt(111)", "rev-vdW-DF2": 3.65, "r²SCAN+rVV10": 3.96, "optB88-vdW": 3.59, "RPBE": 5.95}, {"member": "Rh(100)", "rev-vdW-DF2": 3.71, "r²SCAN+rVV10": 4.01, "optB88-vdW": 3.7, "RPBE": 6.06}, {"member": "Rh(111)", "note": "In DFT 1 of its 4 starts didn't stay whole, and the lowest of those became cyclo[C(CH3)CH2CH2CH2CH]* + H*, so this minimum may be a high and short-lived one, whose energy is no guide to how strongly the face binds it.", "rev-vdW-DF2": 3.83, "r²SCAN+rVV10": 4.14, "optB88-vdW": 3.8, "RPBE": 6.23}, {"member": "Rh(211)", "rev-vdW-DF2": 3.44, "r²SCAN+rVV10": 3.74, "optB88-vdW": 3.47, "RPBE": 5.63}, {"member": "Ru(0001)", "rev-vdW-DF2": 3.86, "r²SCAN+rVV10": 4.18, "optB88-vdW": 3.89, "RPBE": 6.36}, {"member": "ScSi(010)", "rev-vdW-DF2": 3.77, "r²SCAN+rVV10": 4.33, "optB88-vdW": 3.71, "RPBE": 5.7}, {"member": "ZrSi₂(021)", "rev-vdW-DF2": 3.6, "r²SCAN+rVV10": 4.08, "optB88-vdW": 3.58, "RPBE": 5.57}], "agreement": {"margin": 0.05, "all methods but RPBE": {"on_each_member's_sign": {"agree": 14, "disagree": 0}, "on_each_pair's_order": {"agree": 74, "disagree": 4, "too_close_to_tell": 13}}, "all methods": {"on_each_member's_sign": {"agree": 14, "disagree": 0}, "on_each_pair's_order": {"agree": 60, "disagree": 19, "too_close_to_tell": 12}}, "r²SCAN+rVV10 against rev-vdW-DF2": {"on_each_member's_sign": {"agree": 14, "disagree": 0}, "on_each_pair's_order": {"agree": 77, "disagree": 3, "too_close_to_tell": 11}, "mean_difference": 0.403, "mean_absolute_difference_as_percent_of_the_mean_size": 10.8, "mean_absolute_difference_in_changes_between_members_as_percent_of_their_mean_size": 49.9}, "optB88-vdW against rev-vdW-DF2": {"on_each_member's_sign": {"agree": 14, "disagree": 0}, "on_each_pair's_order": {"agree": 80, "disagree": 1, "too_close_to_tell": 10}, "mean_difference": -0.03, "mean_absolute_difference_as_percent_of_the_mean_size": 1.1, "mean_absolute_difference_in_changes_between_members_as_percent_of_their_mean_size": 18.2}, "RPBE against rev-vdW-DF2": {"on_each_member's_sign": {"agree": 14, "disagree": 0}, "on_each_pair's_order": {"agree": 67, "disagree": 13, "too_close_to_tell": 11}, "mean_difference": 2.16, "mean_absolute_difference_as_percent_of_the_mean_size": 57.6, "mean_absolute_difference_in_changes_between_members_as_percent_of_their_mean_size": 85.2}}}]}